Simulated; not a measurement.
{"formula": "AgPtO2", "space_group": "P2/m", "property": "point defect", "of": {"defect": "Cl on O's site", "site": ["O", "2n", 0.4119, 0.5, 0.769]}, "method": {"name": "HSE06 supercell at one k-point, with the atoms held where r²SCAN left them after a search in PBEsol, and corrected for its size", "program": "VASP 6.6.1, with our DFT code for the band gap and the permittivities, and pydefect 0.10.1 for the correction"}, "notes": ["Charges from +1 to −1 were calculated, in a supercell of 72 atoms whose images lie 10.8 Å apart. There, at one mean-value k-point, away from Γ, VASP relaxed twelve defect structures with PBEsol, and then, with r²SCAN, the best at each charge that the defect held. A relaxation stops, often at its first step in the second functional, once it is predicted to gain under 4 meV more in the first or 8 meV in the second, and that gain is counted. One that runs out of steps may have up to 50 meV left. The size correction (after Kumagai and Oba) uses a static permittivity of 12.5 to 16.0 by axis. Of two sites it is on the one that is lowest at a charge of +1, by 0.26 eV in PBEsol. Its other charges were started only there, and on another site its levels may differ.", "VASP then ran HSE06 on three of the defect's structures and on the perfect cell, with the atoms held. Those are the states that were stable in r²SCAN or might become so, and the hybrid hasn't tested any other charge. The valence-band top is the perfect cell's highest level, moved by r²SCAN's step from its k-point to the true top, and the gap of 1.7 eV is HSE06's by our DFT code. These values leave out spin–orbit coupling, which hardly changes the ground state's gap.", "Only the nearest neighbours are listed, so longer bonds may be left out.", "The remaining notes are on the crystal's structure and ground state.", "r²SCAN puts Cu's and Ag's filled d levels too high, so such a compound's gap is typically 0.8 to 1.5 eV too narrow, and can close."], "caution": "Some of these results are doubtful; see the notes after them.", "values": {"host_band_gap_eV": 1.66, "stable_charges": [1, -1], "further_charges_may_be_stable": true, "transition_levels": [{"charges": "+1/-1", "above_valence_band_eV": 1.61, "below_conduction_band_eV": 0.05}]}, "structure": {"cell": {"a": 6.244, "b": 3.091, "c": 6.358, "beta": 117.71}, "sites": [["Ag", "1a", 0, 0, 0], ["Ag", "1c", 0, 0, 0.5], ["Pt", "1d", 0.5, 0, 0], ["Pt", "1h", 0.5, 0.5, 0.5], ["O", "2m", 0.2666, 0, 0.3667], ["O", "2n", 0.4119, 0.5, 0.769]], "relaxed_in": "r²SCAN", "starting_structure": "a calculated one from the Materials Project"}, "ground_state": {"method": "r²SCAN", "program": "our DFT code", "energy_above_hull_meV_per_atom": 23, "magnetic_order": "none"}, "notes_on_the_results": {"notes": ["As the Fermi level rises through the gap, the defect's charge goes from +1 to −1. (+1/−1) lies 1.61 eV above the valence-band top and 0.05 eV below the conduction-band bottom. It takes more than one electron at once, but there the charge 0 lies 0.01 eV higher by a hydrogen-like estimate, so near that a negative U isn't shown.", "Counting from the valence-band top, the study from r²SCAN's energies, in the same gap, has (+1/0) shallow, about 0.045 eV from the conduction-band bottom by a hydrogen-like model.", "At a charge of +1, it has 3 Pt at 2.24 to 2.31 Å, where O had 3 Pt at 2.02 Å, and lies 0.4 Å off the site. At a charge of −1, it has 3 Pt at 2.24 to 2.27 Å, where O had 3 Pt at 2.02 Å, and lies 0.4 Å off the site, and 2 O atoms have moved 0.6 to 0.7 Å away from the defect's site.", "At a charge of −1 the extra electrons spread widely from each of the search's usual starting structures that settled in PBEsol, whose conduction band lies too low. So four distorted starting structures were relaxed again at a k-point where that band lies 0.31 eV higher. The lowest structure that kept those electrons localised was relaxed in r²SCAN at the usual k-point, and kept them there too.", "A charge of 0 came out stable in r²SCAN, and here its energy is only an estimate, so the level that skips it may be false.", "The level (+1/−1) lies so near the conduction-band bottom that the charge −1 may not be stable.", "The remaining notes are on the crystal's structure and ground state.", "Learned potentials relaxed some other structures of this formula and put them higher, and DFT didn't calculate them, so one may still be lower."], "on_the_method": {"known_error": "Twenty donors' levels were 0.13 eV from measured ones on average, but the eight deeper than 0.1 eV were 0.3 off and the worst 1.2."}}, "run_times": {"this_property": ["Our DFT code, r²SCAN single point (8 atoms, 96 k-points): 9 s on 4 vCPUs (Intel Xeon Platinum 8488C).", "Our DFT code, HSE06 single point with band energies (8 atoms, 150 k-points, bands at 5 k-points): 88 s on 16 vCPUs (AMD EPYC).", "Our DFT code, r²SCAN single point with band energies (8 atoms, 192 k-points, bands at 4 k-points): 9 s on 4 vCPUs (Intel Xeon).", "Our DFT code, r²SCAN DFPT Γ-point phonons, permittivity and Born charges with their ground state (8 atoms, 200 k-points, further k-points of its own for the field's response): 5 s on one H100 GPU.", "pydefect, finite-size charge corrections, 16 runs: 2 s each on 4 vCPUs (AMD EPYC), summing to 32 s.", "Its runs, timed or not, include those on the perfect crystal, and the semilocal search for the defect's structures."]}}